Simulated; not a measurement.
{"material": "amorphous Ge₀.₉Ti₀.₁O₂ on GaN", "family": "amorphous insulators on GaN and silicon carbide", "design": {"channel": "GaN", "host": "Ge", "guest": "Ti", "share": 0.1, "nitrogen": 0}, "what": "one cell of amorphous Ge₀.₉Ti₀.₁O₂", "formula": "Ti4Ge34O76", "method": "Quenched from the melt with the learned potential PET-MAD, which also gave the vibrations, and relaxed with its cell in r²SCAN (our DFT code). The gap with vibrations is from one snapshot, so its difference from the gap at rest is noisy. A gap is at Γ. It passes over one filled level for every 20 anions, and up to as many empty ones that are spread over fewer than ten atoms. The optical permittivity is from r²SCAN in VASP.", "check_against_measurements": {"summary": "Barriers for holes were compared with 18 photoemission values from three groups, mostly of simple oxides on GaN. A change of insulator within one group's values was 0.63 eV off, against 1.03 eV for predicting no change, but among the metal oxides alone it was hardly better than predicting no change. Barriers for electrons failed the same check (1.6 eV off, no better than no change), and oxynitrides, the interface's own dipole and the other properties are unchecked.", "properties": {"barrier for holes": {"bar": "missed, with an error in a change of 0.63 eV, where 0.5 was allowed and predicting no change gives 1.03", "least_change_taken_as_resolved": "0.65 eV"}}, "failed": {"barrier for electrons": "an error in a change of 1.63 eV, against a bar of 0.50 and 1.60 for predicting no change"}}, "known_limit": "Against 12 measured cases on GaN and SiC, ten of this method's conduction edges were within about 0.8 eV, as often high as low. MgO's was about 3 eV too low, and that of an oxide of Al and Ti 1.5 eV too high. So a change in the barrier for electrons between insulators was no better than predicting none.", "caveats": ["By our own rule, a cell is partly crystallised if its cations' strongest Bragg peak is over half a perfect crystal's. Glassy ones have 0.15 to 0.4 of it, and some lie between.", "The hybrid's gaps of these glasses can miss those of real films by about 2 eV either way. Silica's is 9.9 eV against a measured 8.9 (Afanas'ev and Stesmans, 2000), and MgO's barriers on GaN are 2.3 eV for holes and 0.1 for electrons, against a measured 1.2 and 2.8 (Supardan and colleagues, 2019)."], "quench_ps": 15.0, "partly_crystallised": false, "density_g_cm3": 3.651, "optical_permittivity_zz": 2.749, "gap_ev": {"r2scan": 3.658, "hse06": 4.863, "dielectric_dependent_pbe0": 6.816, "dielectric_dependent_pbe0_with_vibrations": 6.322}, "cations": {"Ge": {"anions_around": 4.118, "median_bond_angstrom": 1.752}, "Ti": {"anions_around": 4.75, "median_bond_angstrom": 1.844}}, "largest_force_left_ev_angstrom": 0.037, "structure_from_learned_potential": {"lattice_angstrom": [[12.152, 0.0, 0.0], [0.0, 12.152, 0.0], [0.0, 0.0, 12.152]], "sites_fractional": [["Ti", 0.3875, 0.9137, 0.7171], ["Ge", 0.6367, 0.789, 0.0693], ["Ge", 0.0288, 0.2261, 0.7794], ["Ge", 0.7753, 0.2749, 0.6633], ["Ge", 0.1482, 0.0294, 0.4558], ["O", 0.334, 0.9956, 0.0428], ["O", 0.8757, 0.2061, 0.7613], ["O", 0.6977, 0.049, 0.8216], ["Ge", 0.873, 0.3265, 0.1624], ["O", 0.0723, 0.5982, 0.7142], ["O", 0.1481, 0.1291, 0.0515], ["O", 0.3459, 0.49, 0.1827], ["Ge", 0.588, 0.6139, 0.6623], ["O", 0.1242, 0.9195, 0.9619], ["O", 0.391, 0.8059, 0.8238], ["O", 0.2705, 0.0263, 0.3803], ["O", 0.6663, 0.9302, 0.5441], ["O", 0.3563, 0.6966, 0.2842], ["O", 0.9668, 0.5396, 0.2996], ["Ge", 0.3477, 0.7016, 0.9153], ["O", 0.4471, 0.8906, 0.2145], ["Ge", 0.788, 0.9701, 0.2012], ["Ge", 0.7374, 0.1933, 0.3149], ["Ge", 0.192, 0.9945, 0.0627], ["O", 0.3964, 0.2599, 0.2212], ["O", 0.723, 0.3818, 0.7359], ["O", 0.135, 0.6079, 0.1528], ["O", 0.0561, 0.8272, 0.767], ["O", 0.053, 0.2893, 0.9037], ["Ge", 0.4492, 0.4454, 0.927], ["O", 0.0118, 0.4946, 0.5236], ["Ge", 0.0347, 0.9418, 0.2586], ["Ge", 0.7162, 0.3634, 0.9741], ["O", 0.8924, 0.938, 0.5198], ["O", 0.1187, 0.9009, 0.5202], ["O", 0.4884, 0.9432, 0.4308], ["O", 0.277, 0.2214, 0.7349], ["Ti", 0.08, 0.2586, 0.0511], ["O", 0.0459, 0.0498, 0.3555], ["Ti", 0.2605, 0.5928, 0.2399], ["O", 0.7457, 0.3716, 0.1152], ["Ge", 0.2232, 0.0961, 0.6843], ["O", 0.741, 0.2219, 0.9532], ["Ge", 0.5587, 0.8345, 0.5116], ["Ge", 0.7875, 0.5181, 0.7884], ["O", 0.5172, 0.9861, 0.7189], ["O", 0.7666, 0.1152, 0.4315], ["O", 0.5804, 0.5048, 0.5655], ["O", 0.5769, 0.7102, 0.1745], ["Ge", 0.4515, 0.4596, 0.52], ["Ge", 0.3636, 0.6795, 0.614], ["O", 0.453, 0.4102, 0.3855], ["O", 0.0908, 0.0996, 0.7636], ["O", 0.5315, 0.8599, 0.9989], ["O", 0.8515, 0.528, 0.6548], ["O", 0.4456, 0.1729, 0.4352], ["Ge", 0.8066, 0.1249, 0.873], ["O", 0.9175, 0.045, 0.9049], ["O", 0.7112, 0.7003, 0.9862], ["O", 0.3425, 0.0328, 0.5949], ["O", 0.7288, 0.895, 0.0981], ["O", 0.6284, 0.7353, 0.6011], ["O", 0.2143, 0.6642, 0.8731], ["O", 0.9603, 0.7149, 0.5353], ["O", 0.9063, 0.6409, 0.0912], ["O", 0.1482, 0.1282, 0.5592], ["O", 0.946, 0.2162, 0.1056], ["O", 0.3722, 0.3514, 0.0041], ["Ge", 0.4018, 0.2911, 0.7232], ["Ge", 0.0644, 0.4774, 0.3835], ["Ge", 0.4763, 0.2749, 0.3404], ["O", 0.6798, 0.1717, 0.6342], ["O", 0.3589, 0.5744, 0.5158], ["O", 0.9285, 0.9712, 0.1686], ["O", 0.6172, 0.269, 0.3159], ["O", 0.4504, 0.6238, 0.7133], ["O", 0.4275, 0.5861, 0.9492], ["Ge", 0.8537, 0.6929, 0.9657], ["Ge", 0.9928, 0.3428, 0.5455], ["Ge", 0.7677, 0.973, 0.4557], ["Ti", 0.0038, 0.9159, 0.8811], ["O", 0.1837, 0.3326, 0.1347], ["O", 0.7611, 0.9057, 0.3275], ["O", 0.0523, 0.3225, 0.673], ["O", 0.9806, 0.4188, 0.1183], ["O", 0.0581, 0.3334, 0.416], ["O", 0.7363, 0.1046, 0.2001], ["O", 0.1934, 0.5282, 0.3611], ["O", 0.405, 0.4149, 0.7946], ["O", 0.8149, 0.4475, 0.9143], ["O", 0.4235, 0.8129, 0.5868], ["Ge", 0.1442, 0.7148, 0.7586], ["Ge", 0.0006, 0.5586, 0.1571], ["Ge", 0.9925, 0.8431, 0.4804], ["Ge", 0.4106, 0.8793, 0.0755], ["O", 0.268, 0.9849, 0.7697], ["O", 0.5078, 0.2088, 0.7777], ["O", 0.2387, 0.7384, 0.6508], ["O", 0.9167, 0.8213, 0.9501], ["O", 0.1576, 0.9286, 0.1865], ["O", 0.6604, 0.5861, 0.7807], ["O", 0.5853, 0.4117, 0.9531], ["Ge", 0.3252, 0.3541, 0.1389], ["Ge", 0.3916, 0.042, 0.4574], ["O", 0.8572, 0.2982, 0.5466], ["O", 0.0046, 0.8228, 0.3366], ["Ge", 0.9667, 0.6022, 0.6203], ["O", 0.5561, 0.7448, 0.3964], ["Ge", 0.5963, 0.1039, 0.7343], ["Ge", 0.4848, 0.7636, 0.2746], ["O", 0.3297, 0.7623, 0.0461], ["O", 0.4093, 0.3401, 0.5886], ["O", 0.8759, 0.6304, 0.8396], ["O", 0.8442, 0.2911, 0.2991]]}, "structure_after_r2scan": {"lattice_angstrom": [[12.035, 0.26, -0.07], [0.26, 11.624, 0.716], [-0.07, 0.716, 12.655]], "sites_fractional": [["Ti", 0.4043, 0.8888, 0.7176], ["Ge", 0.6443, 0.8139, 0.0748], ["Ge", 0.006, 0.201, 0.7815], ["Ge", 0.7435, 0.2986, 0.6489], ["Ge", 0.1627, 0.0228, 0.4521], ["O", 0.3123, 0.9945, 0.0342], ["O", 0.8441, 0.2268, 0.7519], ["O", 0.6977, 0.0444, 0.8258], ["Ge", 0.8599, 0.3625, 0.1534], ["O", 0.1177, 0.6018, 0.6983], ["O", 0.1095, 0.1085, 0.0508], ["O", 0.325, 0.4783, 0.1718], ["Ge", 0.6214, 0.5518, 0.6627], ["O", 0.1172, 0.9007, 0.9592], ["O", 0.4264, 0.7826, 0.8361], ["O", 0.2905, 0.0176, 0.3899], ["O", 0.6964, 0.8882, 0.5427], ["O", 0.3738, 0.6717, 0.2791], ["O", 0.9623, 0.5808, 0.312], ["Ge", 0.3581, 0.6897, 0.9292], ["O", 0.4366, 0.8881, 0.2092], ["Ge", 0.7823, 0.9908, 0.2042], ["Ge", 0.7141, 0.2151, 0.3019], ["Ge", 0.1726, 0.9728, 0.0593], ["O", 0.3592, 0.2491, 0.2508], ["O", 0.702, 0.4157, 0.7107], ["O", 0.1344, 0.6284, 0.1685], ["O", 0.0677, 0.8257, 0.7591], ["O", 0.0546, 0.2811, 0.8782], ["Ge", 0.4443, 0.4156, 0.927], ["O", 0.0119, 0.5014, 0.5309], ["Ge", 0.0361, 0.9489, 0.2627], ["Ge", 0.7113, 0.3544, 0.9642], ["O", 0.9016, 0.9676, 0.4972], ["O", 0.1262, 0.8859, 0.5179], ["O", 0.515, 0.9398, 0.4383], ["O", 0.2618, 0.1934, 0.737], ["Ti", 0.072, 0.2569, 0.024], ["O", 0.0709, 0.0564, 0.3426], ["Ti", 0.2633, 0.5835, 0.2453], ["O", 0.7266, 0.3878, 0.094], ["Ge", 0.2208, 0.073, 0.6775], ["O", 0.7372, 0.2043, 0.9649], ["Ge", 0.5843, 0.8029, 0.5084], ["Ge", 0.8166, 0.5487, 0.8161], ["O", 0.5279, 0.9744, 0.7166], ["O", 0.7322, 0.1272, 0.4237], ["O", 0.5761, 0.4617, 0.5551], ["O", 0.5944, 0.7193, 0.1796], ["Ge", 0.4385, 0.4514, 0.521], ["Ge", 0.3958, 0.6611, 0.629], ["O", 0.4186, 0.4147, 0.3921], ["O", 0.0807, 0.0703, 0.7532], ["O", 0.5329, 0.8933, 0.006], ["O", 0.8974, 0.5231, 0.7041], ["O", 0.4547, 0.1735, 0.4527], ["Ge", 0.7965, 0.1317, 0.8679], ["O", 0.9366, 0.0846, 0.8817], ["O", 0.7166, 0.731, 0.9902], ["O", 0.3497, 0.0135, 0.597], ["O", 0.7374, 0.918, 0.1019], ["O", 0.6524, 0.6724, 0.5738], ["O", 0.2223, 0.6667, 0.8848], ["O", 0.9453, 0.7275, 0.5577], ["O", 0.9243, 0.7225, 0.0974], ["O", 0.1503, 0.1141, 0.5523], ["O", 0.9399, 0.264, 0.0898], ["O", 0.4168, 0.3185, 0.039], ["Ge", 0.3755, 0.2805, 0.7352], ["Ge", 0.0572, 0.4932, 0.392], ["Ge", 0.4556, 0.282, 0.3467], ["O", 0.6575, 0.1848, 0.6328], ["O", 0.3599, 0.5852, 0.5247], ["O", 0.9247, 0.0041, 0.1816], ["O", 0.5895, 0.2964, 0.296], ["O", 0.481, 0.5686, 0.7156], ["O", 0.4245, 0.5551, 0.9607], ["Ge", 0.8594, 0.7383, 0.9701], ["Ge", 0.9722, 0.3439, 0.5464], ["Ge", 0.7631, 0.9779, 0.4484], ["Ti", 0.0237, 0.931, 0.8502], ["O", 0.1843, 0.3261, 0.0869], ["O", 0.7573, 0.9149, 0.3283], ["O", 0.0387, 0.2902, 0.662], ["O", 0.9469, 0.4792, 0.1307], ["O", 0.0309, 0.3436, 0.42], ["O", 0.7161, 0.128, 0.1974], ["O", 0.1936, 0.519, 0.3682], ["O", 0.3566, 0.3833, 0.8245], ["O", 0.8238, 0.417, 0.8983], ["O", 0.4645, 0.7941, 0.6007], ["Ge", 0.1701, 0.7166, 0.7588], ["Ge", 0.9926, 0.6065, 0.1737], ["Ge", 0.9922, 0.8498, 0.4829], ["Ge", 0.4081, 0.8817, 0.074], ["O", 0.272, 0.9508, 0.7652], ["O", 0.4951, 0.1986, 0.7855], ["O", 0.2861, 0.7469, 0.6768], ["O", 0.8963, 0.8689, 0.9016], ["O", 0.1453, 0.9027, 0.185], ["O", 0.6879, 0.6086, 0.7776], ["O", 0.5849, 0.3942, 0.9027], ["Ge", 0.3185, 0.3392, 0.1352], ["Ge", 0.409, 0.0321, 0.4684], ["O", 0.8302, 0.3268, 0.5392], ["O", 0.0019, 0.8255, 0.3483], ["Ge", 0.9928, 0.6008, 0.6306], ["O", 0.5582, 0.7311, 0.3943], ["Ge", 0.5893, 0.1004, 0.7369], ["Ge", 0.4924, 0.7546, 0.2731], ["O", 0.3468, 0.7514, 0.0492], ["O", 0.3739, 0.3444, 0.6047], ["O", 0.8999, 0.6352, 0.8875], ["O", 0.8257, 0.3091, 0.2837]]}, "run_times": ["r²SCAN and HSE06 on the channel's crystal in our DFT code (4 atoms): 11 s on 16 vCPUs (Intel Xeon).", "melt, quench and vibrations of the glass with PET-MAD, 6 runs (114 atoms): 1,868 to 2,656 s each on 4 vCPUs (AMD EPYC).", "r²SCAN relaxation of the glass in our DFT code, 6 runs (114 atoms): 169 to 753 s each on 16 vCPUs (AMD EPYC).", "levels of the glass in our DFT code, once with HSE06 and twice with dielectric-dependent PBE0, 6 runs (114 atoms): 479 to 889 s each on 16 vCPUs (AMD EPYC, Intel Xeon).", "melt and quench of the insulator on the channel with PET-MAD, 10 runs (297 atoms): 1,477 to 2,545 s each on 16 vCPUs (AMD EPYC).", "r²SCAN relaxation of the stack in our DFT code, 10 runs (387 atoms): 447 to 1,487 s each on 16 vCPUs (Intel Xeon)."]}